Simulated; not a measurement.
{"formula": "BaBiBr", "space_group": "P2_1/m", "property": "band gap", "method": {"name": "HSE06, without phonons or spin–orbit coupling, but for the values that name the coupling", "program": "dft", "known_error": "In our tests HSE06 closed several narrow gaps, of up to 0.3 eV, and an optical one of 0.75 eV. A zero can also be false where the real crystal has a lower symmetry."}, "notes": ["The calculation keeps the crystal's symmetry, so it could miss a gap that needs orbitals or charges to order, or atoms to pair.", "The change that spin–orbit coupling makes to the gap is from HSE06 made self-consistent with it.", "A gap that the coupling opens usually lies between inverted bands.", "The remaining notes are on the crystal's structure and ground state.", "The ground state's two gaps alone don't show whether spin–orbit coupling has inverted the bands."], "caution": "The crystal's structure or ground state is in some doubt; see the notes after the results.", "structure": {"cell": {"a": 4.627, "b": 4.556, "c": 10.028, "beta": 90.59}, "sites": [["Ba", "2e", 0.2428, 0.25, 0.2837], ["Bi", "2e", 0.7239, 0.25, 0.0026], ["Br", "2e", 0.2535, 0.25, 0.6191]], "relaxed_in": "r²SCAN+rVV10", "starting_structure": "a guess, made by putting other elements into another crystal's structure, and relaxing or resizing it with learned potentials"}, "values": {"band_gap_eV": 0.0, "band_gap_with_spin_orbit_eV": 0.32}, "ground_state": {"method": "r²SCAN+rVV10", "program": "dft", "energy_above_hull_meV_per_atom": 0, "band_gap_eV": 0.0, "band_gap_with_spin_orbit_eV": 0.25, "magnetic_order": "none"}, "notes_on_the_results": {"notes": ["The valence and conduction bands overlap, by at least 0.04 eV.", "The remaining notes are on the crystal's structure and ground state.", "The ground state's bands, in r²SCAN+rVV10, touch or overlap only slightly, and that functional can close a real gap."]}, "run_times": {"this_property": ["HSE06 single point with band energies (6 atoms, 72 k-points, bands at 10 k-points): 19 s on 16 vCPUs (Intel Xeon).", "HSE06+SOC single point with band energies, 7 runs (6 atoms, 72 k-points): from 1.8 min (bands at 1 k-point) to 5.1 min (bands at 15 k-points) on 16 vCPUs (Intel Xeon), summing to 25 min.", "Together these used 6.6 vCPU-hours."]}}